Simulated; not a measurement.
{"material": "amorphous SiO₂/largely crystalline HfO₂ with an oxide layer of 75% Ba and 25% Ca", "family": "dipole layers between amorphous silica and largely crystalline hafnia", "design": {"dopant": "Ca", "codopant": "Ba", "share": 75}, "added_cations_1e14_per_cm2": {"Ba": 5.44, "Ca": 1.81}, "method": "Learned potentials made this structure. NEP89 quenched the two films, and PET-MAD relaxed them, and then, with every mass set to 25 u, melted the middle of the stack at 5000 K, held it at 3200 K for 4.5 ps, cooled it to 1400 K in 9 ps and then to 100 K, and relaxed it. r²SCAN at 500 eV (PAW, Γ point, dipole correction) then relaxed it for up to 12 steps, towards 0.12 eV/Å. Atoms tagged 0 stayed where the potentials put them, and those tagged 2 moved as one body. The undoped stacks' and crystalline oxides' values were calculated beforehand in the DFT code, with the same PAW files. A threshold shift is the vacuum step of a blank, which is the same stack with a layer of HfO₂, less this stack's.", "check_against_measurements": "This method missed its check: for six elements, differences between mean shifts were 0.32 V off, where 0.25 was allowed and predicting no change gives 0.44. That supports a large change's direction, and not its size. The other quantities are unchecked. No measured shift was compared for Ba. No measured shift was compared for Ca.", "limits": "There is no silicon channel, gate metal or fixed charge, and the layer was put at the interface by hand. The potentials have no explicit long-range electrostatics. PET-MAD's energies favour large dipoles more than r²SCAN's do, so it probably exaggerates differences between layers. The slab's free faces can set its gap. The melt's height is fixed by an assumed volume for each oxide, which the added thickness mostly repeats.", "note": "This is one small glass. Its step scatters from glass to glass by 0.6 to 1.2 V, depending on the layer, so only the mean of many is a prediction. A state's shares are as the DFT code divides it among the atoms, and another division would give other shares.", "zero_of_the_shifts": "The blank only adds HfO₂ to HfO₂, which should shift nothing, yet its vacuum step lies 0.26 ± 0.05 V from that of the stack with no layer, for an unknown cause. So the zero of these shifts is unsure by about that much, and those from the blank were mostly more negative than the measured ones.", "threshold_shift_of_all_cells_V": {"mean": -1.33, "standard_error": 0.085, "cells": 128, "mean_from_the_stack_with_no_layer": -1.065}, "r2SCAN": {"vacuum_step_hafnia_less_silica_eV": 0.138, "slab_gap_eV": 3.501, "highest_filled_state_shares": {"O": 0.94, "Si": 0.03, "Hf": 0.0, "Ba": 0.03, "Ca": 0.0}, "lowest_empty_state_shares": {"O": 0.65, "Si": 0.26, "Hf": 0.0, "Ba": 0.05, "Ca": 0.03}, "threshold_shift_V": -1.367, "largest_force_left_eV_per_angstrom": 0.08, "dopants": {"Ba": {"effective_coordination_number": 5.12, "oxygen_bond_angstrom": 2.683, "share_of_its_oxygens_on_Si": 0.62, "share_of_its_oxygens_on_Hf": 0.42}, "Ca": {"effective_coordination_number": 4.29, "oxygen_bond_angstrom": 2.264, "share_of_its_oxygens_on_Si": 0.44, "share_of_its_oxygens_on_Hf": 0.56}}, "Si_O_Si_bridges": 43, "oxygens_on_one_Si": 10, "O_O_bonds": 0}, "structure_from_the_learned_potentials": {"cell_angstrom": [10.5, 10.5, 29.0], "elements": "O Si O O Si Si O O O O O Si O Si O Si O O Si O O O O Si Si O Si O Si O Si O O O Si Si O O Si O O O Si O Si O Si Si Si O O O Si Si O O O Si O O O O O O O Si O O O O O O O O O Hf Hf O O O O O O O O Hf O O O O O O O Hf O O O O O O Hf Hf O O O O Hf O Hf Hf O O O Hf Hf O O O O Hf O O O Hf O Hf O O O Hf Hf Hf O Hf O Hf O Hf Hf Hf Hf O O Hf Ba Ba Ca O O Ba Ba O O Ba Ca O O O O Ba", "tags": "1000001100100110001011011011110010101011100100010011000011100010000010102122111222221221122212122111122111111221111212211121222222222211112211111111111111111111", "positions_angstrom": [[9.016, 9.536, 9.575], [5.124, 1.172, 6.079], [5.323, 3.706, 8.417], [8.865, 1.651, 5.782], [7.66, 2.62, 6.301], [10.136, 1.412, 6.752], [7.34, 4.169, 10.962], [3.558, 0.789, 10.025], [8.237, 4.099, 6.048], [4.528, 6.225, 8.423], [10.35, 8.529, 11.741], [8.641, 9.618, 7.909], [7.549, 8.554, 5.057], [3.554, 1.174, 13.09], [10.118, 0.49, 11.607], [0.167, 6.698, 8.443], [8.772, 8.165, 7.207], [3.753, 8.69, 8.884], [2.816, 10.029, 9.265], [9.89, 0.076, 7.63], [0.213, 4.299, 10.279], [0.841, 9.486, 15.391], [0.75, 8.021, 7.647], [9.488, 7.179, 11.434], [10.352, 9.736, 10.616], [2.434, 0.303, 7.942], [9.136, 0.767, 12.897], [8.157, 10.069, 13.292], [2.842, 2.297, 10.325], [3.272, 3.746, 9.62], [5.025, 7.752, 8.467], [9.002, 6.321, 5.238], [6.459, 1.818, 10.138], [10.246, 2.674, 7.78], [0.967, 0.541, 14.981], [6.013, 2.256, 8.614], [10.022, 1.06, 14.274], [3.163, 4.462, 7.019], [10.472, 2.891, 9.472], [0.347, 3.516, 12.901], [8.066, 1.968, 12.388], [3.552, 1.296, 5.698], [1.809, 5.321, 6.717], [4.207, 10.259, 12.716], [9.44, 5.14, 6.267], [1.423, 5.681, 8.27], [2.34, 0.419, 6.333], [0.595, 4.732, 11.911], [8.935, 7.883, 5.598], [7.305, 10.165, 7.184], [1.403, 9.627, 10.036], [2.11, 0.759, 13.824], [4.047, 4.688, 8.411], [1.264, 8.144, 6.098], [5.156, 1.198, 7.717], [0.493, 4.634, 5.997], [6.202, 7.846, 9.507], [7.764, 2.66, 10.9], [9.076, 2.297, 10.016], [9.471, 5.82, 7.744], [0.996, 1.225, 5.927], [10.416, 8.448, 5.194], [2.002, 5.472, 12.246], [2.024, 6.709, 5.851], [6.22, 2.295, 5.589], [6.49, 9.203, 6.136], [7.465, 2.416, 7.905], [5.609, 8.139, 6.991], [9.992, 6.964, 9.849], [2.268, 9.375, 5.81], [1.303, 2.03, 9.856], [5.518, 10.246, 5.401], [4.369, 5.03, 23.893], [2.859, 5.435, 16.831], [6.853, 10.279, 22.125], [8.328, 3.28, 23.512], [9.318, 6.8, 19.763], [2.468, 7.171, 18.976], [3.894, 7.53, 14.927], [1.603, 3.276, 22.126], [4.371, 8.528, 23.89], [6.85, 3.281, 22.13], [9.576, 3.288, 21.925], [4.371, 1.529, 23.89], [5.237, 6.592, 18.39], [5.738, 5.03, 22.42], [4.329, 10.282, 21.933], [7.814, 10.061, 18.274], [8.266, 4.979, 19.941], [1.604, 6.776, 22.129], [1.929, 1.524, 23.94], [9.623, 1.532, 23.878], [0.295, 1.503, 20.224], [0.49, 5.027, 22.412], [5.356, 10.465, 18.295], [7.183, 8.531, 23.941], [1.928, 5.024, 23.942], [5.536, 3.206, 18.256], [8.292, 1.575, 19.815], [5.478, 1.516, 20.317], [1.304, 1.363, 18.364], [0.493, 8.526, 22.409], [4.325, 6.782, 21.934], [8.1, 3.362, 18.014], [5.574, 4.991, 20.279], [10.498, 6.59, 18.076], [6.886, 1.532, 18.279], [2.998, 1.839, 19.505], [4.671, 6.528, 16.404], [0.494, 1.526, 22.409], [7.184, 1.529, 23.94], [0.114, 8.543, 20.201], [10.375, 10.461, 18.123], [6.552, 8.465, 18.607], [4.361, 3.262, 19.856], [1.929, 8.528, 23.94], [2.62, 10.168, 18.397], [6.852, 6.779, 22.13], [1.606, 10.277, 22.124], [1.516, 5.316, 18.418], [0.602, 3.371, 18.292], [8.047, 8.464, 20.142], [9.622, 5.032, 23.886], [9.481, 3.322, 19.689], [9.624, 8.528, 23.881], [8.329, 6.778, 23.513], [4.324, 3.285, 21.935], [9.576, 6.781, 21.924], [7.182, 5.029, 23.943], [3.074, 3.276, 23.519], [8.33, 10.278, 23.51], [5.741, 1.529, 22.418], [9.579, 10.28, 21.924], [3.076, 10.276, 23.516], [7.785, 6.818, 18.255], [6.84, 4.966, 18.406], [5.07, 8.55, 20.155], [4.024, 6.581, 19.929], [3.075, 6.776, 23.519], [5.742, 8.53, 22.418], [4.074, 0.001, 19.756], [0.282, 5.103, 20.263], [3.02, 4.777, 19.74], [9.256, 10.183, 19.812], [2.216, 3.82, 14.461], [4.442, 10.218, 15.869], [7.464, 5.972, 9.756], [9.993, 5.933, 12.276], [6.926, 1.222, 16.315], [2.269, 7.995, 13.146], [6.756, 3.117, 14.783], [1.409, 1.488, 16.238], [7.929, 7.341, 11.46], [6.412, 9.532, 11.478], [1.128, 8.581, 17.878], [4.389, 2.03, 14.184], [5.956, 8.289, 16.648], [3.13, 2.305, 11.93], [6.111, 5.176, 16.292], [8.527, 9.604, 15.823]]}, "structure_after_r2SCAN": {"cell_angstrom": [10.5, 10.5, 29.0], "elements": "O Si O O Si Si O O O O O Si O Si O Si O O Si O O O O Si Si O Si O Si O Si O O O Si Si O O Si O O O Si O Si O Si Si Si O O O Si Si O O O Si O O O O O O O Si O O O O O O O O O Hf Hf O O O O O O O O Hf O O O O O O O Hf O O O O O O Hf Hf O O O O Hf O Hf Hf O O O Hf Hf O O O O Hf O O O Hf O Hf O O O Hf Hf Hf O Hf O Hf O Hf Hf Hf Hf O O Hf Ba Ba Ca O O Ba Ba O O Ba Ca O O O O Ba", "tags": "1000001100100110001011011011110010101011100100010011000011100010000010102122111222221221122212122111122111111221111212211121222222222211112211111111111111111111", "positions_angstrom": [[8.997, 9.518, 9.554], [5.124, 1.172, 6.079], [5.323, 3.706, 8.417], [8.865, 1.651, 5.782], [7.66, 2.62, 6.301], [10.136, 1.412, 6.752], [7.324, 4.15, 10.915], [3.55, 0.817, 9.978], [8.237, 4.099, 6.048], [4.528, 6.225, 8.423], [10.306, 8.543, 11.716], [8.641, 9.618, 7.909], [7.549, 8.554, 5.057], [3.506, 1.1, 12.925], [10.133, 0.514, 11.504], [0.167, 6.698, 8.443], [8.772, 8.165, 7.207], [3.753, 8.69, 8.884], [2.816, 10.032, 9.267], [9.89, 0.076, 7.63], [0.11, 4.328, 10.189], [0.848, 9.332, 15.07], [0.75, 8.021, 7.647], [9.469, 7.178, 11.424], [10.346, 9.724, 10.579], [2.434, 0.303, 7.942], [9.121, 0.733, 12.777], [8.16, 9.998, 13.066], [2.824, 2.32, 10.276], [3.254, 3.769, 9.586], [5.025, 7.752, 8.467], [9.002, 6.321, 5.238], [6.444, 1.8, 10.122], [10.246, 2.674, 7.78], [0.951, 0.398, 14.716], [6.013, 2.256, 8.614], [9.984, 0.979, 14.149], [3.163, 4.462, 7.019], [10.437, 2.888, 9.452], [0.283, 3.464, 12.749], [8.051, 1.94, 12.32], [3.552, 1.296, 5.698], [1.809, 5.321, 6.717], [4.182, 10.212, 12.497], [9.44, 5.14, 6.267], [1.423, 5.681, 8.27], [2.34, 0.419, 6.333], [0.56, 4.708, 11.816], [8.935, 7.883, 5.598], [7.305, 10.165, 7.184], [1.403, 9.598, 10.012], [2.014, 0.631, 13.488], [4.047, 4.688, 8.411], [1.264, 8.144, 6.098], [5.156, 1.198, 7.717], [0.493, 4.634, 5.997], [6.227, 7.834, 9.47], [7.751, 2.646, 10.861], [9.046, 2.267, 9.966], [9.471, 5.82, 7.744], [0.996, 1.225, 5.927], [10.416, 8.448, 5.194], [1.998, 5.392, 12.038], [2.024, 6.709, 5.851], [6.22, 2.295, 5.589], [6.49, 9.203, 6.136], [7.465, 2.416, 7.905], [5.609, 8.139, 6.991], [9.992, 6.984, 9.838], [2.268, 9.375, 5.81], [1.287, 2.061, 9.82], [5.518, 10.246, 5.401], [4.233, 4.865, 23.48], [2.772, 5.338, 16.438], [6.718, 10.114, 21.712], [8.193, 3.114, 23.099], [9.213, 6.636, 19.352], [2.327, 7.001, 18.619], [3.885, 7.464, 14.559], [1.468, 3.111, 21.713], [4.236, 8.363, 23.476], [6.715, 3.115, 21.716], [9.44, 3.122, 21.512], [4.236, 1.364, 23.477], [5.131, 6.449, 18.0], [5.603, 4.865, 22.007], [4.193, 10.116, 21.52], [7.717, 9.895, 17.912], [8.154, 4.804, 19.54], [1.468, 6.611, 21.716], [1.793, 1.359, 23.527], [9.488, 1.366, 23.465], [0.178, 1.338, 19.821], [0.354, 4.861, 21.998], [5.268, 10.265, 17.935], [7.047, 8.365, 23.528], [1.792, 4.858, 23.528], [5.42, 3.036, 17.824], [8.194, 1.426, 19.409], [5.378, 1.356, 19.9], [1.221, 1.19, 18.014], [0.358, 8.36, 21.996], [4.189, 6.616, 21.521], [7.983, 3.206, 17.587], [5.458, 4.819, 19.862], [10.382, 6.434, 17.646], [6.775, 1.352, 17.907], [2.902, 1.667, 19.12], [4.634, 6.419, 16.015], [0.358, 1.36, 21.995], [7.048, 1.363, 23.526], [-0.0, 8.382, 19.778], [10.283, 10.3, 17.709], [6.452, 8.302, 18.257], [4.257, 3.095, 19.443], [1.793, 8.362, 23.527], [2.523, 9.983, 18.041], [6.717, 6.614, 21.717], [1.47, 10.111, 21.71], [1.398, 5.164, 18.018], [0.502, 3.206, 17.88], [7.932, 8.294, 19.763], [9.486, 4.866, 23.472], [9.371, 3.16, 19.264], [9.488, 8.362, 23.468], [8.194, 6.612, 23.1], [4.188, 3.119, 21.522], [9.441, 6.615, 21.511], [7.046, 4.864, 23.53], [2.938, 3.11, 23.106], [8.194, 10.112, 23.097], [5.605, 1.363, 22.005], [9.444, 10.114, 21.511], [2.94, 10.11, 23.103], [7.686, 6.65, 17.872], [6.733, 4.808, 18.034], [4.953, 8.374, 19.772], [3.899, 6.407, 19.524], [2.94, 6.61, 23.106], [5.606, 8.364, 22.005], [3.97, -0.173, 19.376], [0.167, 4.952, 19.837], [2.918, 4.594, 19.291], [9.16, 10.021, 19.408], [2.2, 3.676, 14.349], [4.365, 10.066, 15.563], [7.466, 5.962, 9.747], [10.02, 5.947, 12.256], [6.828, 0.997, 15.963], [2.243, 7.906, 12.888], [6.732, 3.006, 14.595], [1.476, 1.343, 15.929], [7.91, 7.299, 11.449], [6.378, 9.551, 11.37], [1.044, 8.416, 17.489], [4.296, 1.889, 14.087], [5.925, 8.127, 16.274], [3.137, 2.339, 11.858], [6.05, 5.065, 15.91], [8.456, 9.34, 15.534]]}, "run_times": ["melt and quench of 2 cells with the learned potential PET-MAD, 64 runs (160 atoms): 2,040 to 4,809 s each on 4 vCPUs (AMD EPYC, Intel Xeon).", "r²SCAN relaxation, 128 runs (160 atoms): 93 to 1,182 s each on 16 vCPUs (AMD EPYC, Intel Xeon).", "HSE06 single point, 4 runs (160 atoms): 399 to 710 s each on 16 vCPUs (AMD EPYC, Intel Xeon)."]}